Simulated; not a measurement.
{"formula": "NH4RbBr2", "space_group": "I4_1/amd", "property": "electric field gradients and quadrupole couplings", "method": {"name": "r²SCAN", "program": "dft", "known_error": "In our tests on 74 crystals, 83 quadrupole couplings of various elements lay typically 10% from the measured ones, and within 25% four times in five, though small ones can be far off."}, "notes": ["The gradients are for atoms at rest. Vzz is the tensor's principal value of largest size. A coupling is the size of eQVzz/h, for the isotope's tabulated quadrupole moment Q (Stone, IAEA, INDC(NDS)-0833, 2021).", "Our tests had no ²H, and no ¹⁴N in a molecule. Where water or a CH₃, NH₃ or NH₄ group turns, a measured coupling is an average, and can be far smaller.", "The remaining notes are on the crystal's structure and ground state.", "The gap in r²SCAN is typically 20 to 30% too narrow, by our tests."], "structure": {"origin_choice": 2, "cell": {"a": 6.838, "c": 13.892}, "sites": [["Rb", "4a", 0, 0.75, 0.125], ["N", "4b", 0, 0.25, 0.375], ["H", "16h", 0, 0.1267, 0.4168], ["Br", "8e", 0, 0.25, 0.1309]], "relaxed_in": "r²SCAN", "starting_structure": "a calculated one from the Alexandria database"}, "values": {"sites": {"Rb": {"Vzz_1e21_V_per_m2": 1.47, "asymmetry": 0.0, "isotope": "87Rb", "quadrupole_coupling_size_MHz": 4.74, "highest_NQR_line_MHz": 2.37}, "N": {"Vzz_1e21_V_per_m2": -0.26, "asymmetry": 0.0, "isotope": "14N", "quadrupole_coupling_size_MHz": 0.13, "highest_NQR_line_MHz": 0.098}, "H": {"Vzz_1e21_V_per_m2": 3.15, "asymmetry": 0.03, "isotope": "2H", "quadrupole_coupling_size_MHz": 0.217, "highest_NQR_line_MHz": 0.165}, "Br": {"Vzz_1e21_V_per_m2": 2.55, "asymmetry": 0.62, "Vzz_axis": "at right angles to c (towards a neighbouring H)", "isotope": "79Br", "quadrupole_coupling_size_MHz": 19.0, "highest_NQR_line_MHz": 10.1}}}, "ground_state": {"method": "r²SCAN", "program": "dft", "energy_above_hull_meV_per_atom": 24, "magnetic_order": "none"}, "notes_on_the_results": {"notes": ["By Löwdin's projections, Br's p orbital along the axis of Vzz holds 1.91 electrons, and the two across it 1.94 each on average. These counts move charge from anions to cations, so they compare only between sites with like neighbours, and to about 0.03 electron. In our tests an imbalance of under 0.2 electron followed the gradient poorly."]}, "run_times": {"this_property": ["r²SCAN single point with electric field gradients (16 atoms, 147 k-points): 5 s on 4 vCPUs (AMD EPYC).", "r²SCAN single point (16 atoms, 147 k-points): 5 s on 4 vCPUs (AMD EPYC).", "Together these used 40 vCPU-seconds."]}}